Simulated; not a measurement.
{"formula": "Cu2SF", "space_group": "R-3m", "property": "optical response and colour of a metal", "method": {"name": "r²SCAN", "program": "dft", "known_error": "In our tests on 21 metals, its reflectance near 633 nm missed the measured one by 4 percentage points in the median, but by 19 to 28 in copper, TiN and AuAl₂, and in an earlier test by 38 in VN."}, "notes": ["The spectrum is that of independent particles, without local fields or spin–orbit coupling. The free electrons' damping isn't calculated, but taken as 0.1 eV. The transitions between bands are smeared by 0.1 eV, and their lifetimes, which would smooth peaks and dips, are left out.", "A reflectance is a flat surface's at normal incidence, and the colour is that of its mirror reflection in daylight. They and ε are means over polarisations. The film is free-standing and has that mean ε, and the sunlight is AM1.5G. The sphere is far smaller than the wavelength, and a value for a range is a mean over photon energy. The dip is the lowest clear local minimum from 390 to 750 nm, and its place is only rough.", "r²SCAN puts the filled d bands of Cu too high, so any transitions from them begin too low, in a true metal by some tenths of an eV.", "The lowest plasmon is taken as the first energy at which ε₁ rises through zero with an ε₂ under 2, or under 5 if that zero is sharp. The strongest peak of energy loss can lie far higher."], "values": {"unscreened_plasma_energy_of_free_electrons_eV": 3.29, "least_unscreened_plasma_energy_over_polarisations_eV": 2.32, "polarisation_of_plasmon_and_onset": "across c", "lowest_plasmon_eV": 1.79, "interband_onset_eV": null, "width_of_clear_window_above_plasmon_eV": 0.24, "reflectance_percent": {"450 nm": 17, "550 nm": 21, "633 nm": 7, "650 nm": 8}, "permittivity_at_633_nm": {"ε1": 1.8, "ε2": 1.5}, "dip_in_reflectance": {"wavelength_nm": 640, "reflectance_percent": 7}, "interband_ε2": {"0.5 eV": 19, "0.75 eV": 14, "1 eV": 3.0, "1.25 eV": 0.87, "1.5 eV": 1.6, "2 eV": 1.3, "3 eV": 2.2, "5 eV": 3.2}, "colour_CIELAB": {"L*": 49, "a*": -25, "b*": 0, "C*": 25}, "sunlight_absorbed_by_an_opaque_piece_percent": 59, "daylight_through_a_10_nm_film_percent": 70, "width_of_hyperbolic_range_eV": 0.23, "absorption_of_a_small_sphere_in_water_um2_per_um3": {"400 to 700 nm": 20, "700 to 1350 nm": 28}, "mean_interband_ε2_from_800_to_2500_nm": 7.4}, "structure": {"cell": {"a": 3.66, "c": 16.957}, "sites": [["Cu", "6c", 0, 0, 0.3878], ["S", "3a", 0, 0, 0], ["F", "3b", 0, 0, 0.5]], "relaxed_in": "r²SCAN", "starting_structure": "a calculated one from the Alexandria database"}, "ground_state": {"method": "r²SCAN", "program": "dft", "energy_above_hull_meV_per_atom": 144, "magnetic_order": "none"}, "notes_on_the_results": {"notes": ["The free electrons' plasma energy is 3.29 eV (3.7 across c and 2.3 along c). The plasmon is given for light polarised across c, where the crystal conducts best. With the transitions between bands, the lowest plasmon lies at 1.79 eV, where that polarisation's ε₁ rises through zero and ε₂, with the free electrons' part, is 1.1. By axis, the lowest plasmons are: 1.79 eV across c and 1.18 eV along c.", "Up to 8 eV, the mean ε₂ of the transitions between bands has local peaks of 5.0 at 2.4 eV, 3.9 at 4.2 eV and 4.8 at 5.5 eV. For light polarised across c, the ε₂ of the transitions between bands is already over 1 at 0.3 eV, the lowest energy that is looked at, so no onset is given. But it falls under 1 higher up. Counting only energies below 5 eV, it stays there longest from 1.27 eV, and that stretch ends at 2.03 eV. It stays under 1 from the plasmon up to 2.03 eV, which is a clear window of 0.24 eV.", "At 633 nm, depending on the polarisation, it reflects 5% across c and 12% along c, a contrast of 6 points by the unrounded values.", "Between 0.5 and 5 eV, a small sphere of it in water absorbs with its most prominent peak at 1.51 eV, where its cross-section for each volume is 86 μm² per μm³ and ε is −3.4 + 1.3i for the polarisation that absorbs most. The sphere's plasmon needs ε₁ near −3.5 and a small ε₂.", "From 1.24 eV to 1.47 eV the crystal is hyperbolic: ε₁ is negative for one polarisation and positive for another, and in both larger in size than ε₂. The loss matters least at 1.32 eV, where ε is −7.1 + 1.4i across c and 2.1 + 1.0i along c. Its lower end is set by the positive ε₁, and just beyond it ε is 0.72 + 0.73i along c. Its upper end is set by the positive ε₁, and just beyond it ε is 2.8 + 2.9i along c.", "The remaining notes are on the crystal's structure and ground state.", "Another structure of this formula, one from Alexandria in space group Imma, lies 62 meV per atom below the crystal."]}, "run_times": {"this_property": ["r²SCAN single point with independent-particle optics (4 atoms, 864 k-points, 47 bands, k·p interpolation between the k-points): 30 s on 4 vCPUs (Intel Xeon)."]}}